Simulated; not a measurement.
{"formula": "C10H4Br4N2", "space_group": "Cc", "property": "orbital make-up of the electronic states", "method": {"name": "r²SCAN+rVV10, with Löwdin's projections of the states", "program": "our DFT code", "known_error": "In our tests on 61 crystals, our DFT code and VASP agreed within 0.05 eV on a centre and 1 point on a share nine times in ten, but another choice of orbitals often changes a share by 10 to 60% of itself, and typically moves a centre by 0.1 eV, or by 0.3 for an early metal's d and 0.7 for a metal's p."}, "notes": ["Our DFT code projects the states on free atoms' orbitals, made orthogonal by Löwdin's method, and our own script averages over energy, so counts and shares are approximate.", "A shell's centre is the mean energy of the middle 80% of its filled states, over all its element's atoms, and its marks are the means around their 10% and 90% points. Its count includes its share of the bonds, so a formally empty shell has one too.", "Energies are from the valence-band top, and states are counted down to −12 eV. A shell may have gaps between its marks, so its centre is a mean and needn't be a level. Weight in a distant band can pull a mark far out, and the centre too.", "The shares of the highest filled and the lowest empty state are means over any states that are degenerate with them. Those within 0.3 eV can differ, since a flatter band nearby can outweigh that state.", "The rest of the states lies in shells that aren't named, such as most elements' outer s, or in no orbital, as between the atoms.", "These states are calculated without spin–orbit coupling, which would split Br 4p.", "The remaining notes are on the crystal's structure and ground state.", "In a crystal of molecules, the gap in r²SCAN+rVV10 was typically 35 to 45% narrower than by G₀W₀ in our tests."], "caution": "Some of these results are doubtful; see the notes after them.", "structure": {"cell": {"a": 7.974, "b": 20.339, "c": 8.208, "beta": 116.44}, "sites": [["C", "4a", 0, 0.0086, 0], ["C", "4a", 0.0271, 0.0761, 0.0345], ["C", "4a", 0.1874, 0.0937, 0.1916], ["C", "4a", 0.2186, 0.3125, 0.1539], ["C", "4a", 0.2257, 0.275, 0.4142], ["C", "4a", 0.2637, 0.0185, 0.7509], ["C", "4a", 0.3097, 0.0465, 0.303], ["C", "4a", 0.3393, 0.3259, 0.5164], ["C", "4a", 0.3356, 0.3651, 0.2381], ["C", "4a", 0.3967, 0.3719, 0.4255], ["H", "4a", 0.2155, 0.1455, 0.2244], ["H", "4a", 0.384, 0.3291, 0.6614], ["H", "4a", 0.3809, 0.3982, 0.1624], ["H", "4a", 0.4346, 0.0595, 0.4244], ["N", "4a", 0.1136, 0.0373, 0.6049], ["N", "4a", 0.1647, 0.268, 0.2375], ["Br", "4a", 0.1304, 0.2989, 0.8991], ["Br", "4a", 0.1583, 0.2074, 0.5336], ["Br", "4a", 0.2821, 0.4761, 0.7984], ["Br", "4a", 0.4229, 0.0871, 0.8956]], "relaxed_in": "r²SCAN+rVV10", "starting_structure": "a measured one from the Crystallography Open Database"}, "values": {"filled_shells": {"C 2p": {"electrons_per_atom": 2.6, "centre_eV": -4.94, "lower_mark_eV": -9.5, "upper_mark_eV": -1.0}, "H 1s": {"electrons_per_atom": 0.7, "centre_eV": -5.76, "lower_mark_eV": -9.5, "upper_mark_eV": -3.4}, "N 2p": {"electrons_per_atom": 3.6, "centre_eV": -3.88, "lower_mark_eV": -10.3, "upper_mark_eV": -0.9}, "Br 4p": {"electrons_per_atom": 5.0, "centre_eV": -1.96, "lower_mark_eV": -5.2, "upper_mark_eV": -0.5}}, "shares_within_0.3_eV_of_the_valence_band_top_percent": {"C 2p": 50, "Br 4p": 45, "N 2p": 3, "the rest": 1}, "shares_within_0.3_eV_of_the_conduction_band_bottom_percent": {"C 2p": 74, "N 2p": 16, "Br 4p": 4, "the rest": 6}, "shares_of_the_highest_filled_state_percent": {"Br 4p": 50, "C 2p": 47, "N 2p": 2, "the rest": 1}, "shares_of_the_lowest_empty_state_percent": {"C 2p": 73, "N 2p": 18, "Br 4p": 4, "the rest": 5}}, "ground_state": {"method": "r²SCAN+rVV10", "program": "our DFT code", "energy_above_hull_meV_per_atom": 294, "magnetic_order": "none"}, "notes_on_the_results": {"notes": ["What a shell has below the lowest energy that is counted, as in the 2s bands of N, O and F, is left out, so its count can be short. That limit may run through a band here, so the marks and centres of N 2p may depend on it."]}, "run_times": {"this_property": ["Our DFT code, r²SCAN+rVV10 single point with density of states (40 atoms, 4×4×4 k-mesh, 648-point k-mesh for the density of states): 2.3 min on 16 vCPUs (AMD EPYC)."]}}